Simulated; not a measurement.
{"formula": "Mg12In5Bi2", "space_group": "C2/m", "property": "Bader charges", "method": {"name": "r²SCAN, with Bader's analysis of the density", "program": "our DFT code", "known_error": "In our tests on over 100 crystals, our DFT code's and VASP's mean charges of an element differed by 0.01 e in the median, and by about 0.3 e at most, in perchlorates, where our DFT code's match a calculation with all the electrons."}, "notes": ["Sites are numbered by element in the order of the structure's list, and are given only where an element's atoms differ by 0.05 e or more.", "A Bader charge is not an oxidation state: in a salt it's usually smaller, and in an alloy it also counts how the atoms share the space.", "Our own script averages the atoms' charges, and gives any maximum of the density on a bond between two like atoms of a non-metal or metalloid to those atoms.", "Electrons between the atoms, as in an electride, count as an atom's unless the density has a maximum there.", "The values leave out spin–orbit coupling."], "structure": {"cell": {"a": 14.352, "b": 9.171, "c": 7.055, "beta": 94.32}, "sites": [["Mg", "4i", 0.1347, 0, 0.3832], ["Mg", "4i", 0.4605, 0, 0.234], ["Mg", "8j", 0.1057, 0.2765, 0.097], ["Mg", "8j", 0.1954, 0.2616, 0.6906], ["In", "2a", 0, 0, 0], ["In", "4i", 0.2404, 0, 0.0257], ["In", "4i", 0.3132, 0, 0.6252], ["Bi", "4h", 0, 0.2332, 0.5]], "relaxed_in": "r²SCAN", "starting_structure": "a calculated one from the Alexandria database"}, "values": {"mean_charges_e": {"Mg": 1.2, "In": -2.06, "Bi": -2.05}, "charges_of_unlike_sites_e": {"Mg1": 1.38, "Mg2": 1.08, "Mg3": 1.05, "Mg4": 1.32, "In1": -1.24, "In2": -2.27, "In3": -2.26}, "mean_basin_volumes_Å3": {"Mg": 10.9, "In": 46.1, "Bi": 51.0}}, "ground_state": {"method": "r²SCAN", "program": "our DFT code", "energy_above_hull_meV_per_atom": 108, "magnetic_order": "none"}, "run_times": {"this_property": ["Our DFT code, r²SCAN single point with Bader charges (19 atoms, 192 k-points): 39 s on 16 vCPUs (Intel Xeon)."]}}